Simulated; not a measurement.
{"molecule": "MoCp2", "what": "How bis(cyclopentadienyl)molybdenum ionises, takes up an electron and breaks into ions, in the gas", "formula": "C10H10Mo", "ligands": {"Cp": "cyclopentadienyl"}, "about": "Each species is calculated as one molecule in vacuum, in its lowest form found. Molecules are chosen to fill series, and some have never been made.", "series": ["The ions of MCp2, in the gas", "The ions of MoCpX, in the gas", "The ions of MoX2, in the gas", "The ions of MoCp₂₋ₙ(allyl)ₙ, in the gas", "The ions of MoCp2Hₙ, in the gas", "The ions of MoCp₂₋ₙHₙ, in the gas", "The ions of MoCp2Meₙ, in the gas", "The ions of MoCp₂₋ₙMeₙ, in the gas", "The ions of MoCp2Fₙ, in the gas", "The ions of MoCp₂₋ₙFₙ, in the gas", "The ions of MoCp2Clₙ, in the gas", "The ions of MoCp₂₋ₙClₙ, in the gas", "The ions of MoCp2Brₙ, in the gas", "The ions of MoCp₂₋ₙBrₙ, in the gas", "The ions of MoCp2(NH2)ₙ, in the gas", "The ions of MoCp₂₋ₙ(NH2)ₙ, in the gas", "The ions of MoCp2(OH)ₙ, in the gas", "The ions of MoCp₂₋ₙ(OH)ₙ, in the gas", "The ions of MoCp2(OMe)ₙ, in the gas", "The ions of MoCp₂₋ₙ(OMe)ₙ, in the gas", "Ions by the loss of Cp from MCp2, in the gas", "Ions by the loss of Cp from MoCpX, in the gas", "Ions by the loss of X from MoCpX, in the gas", "Ions by the loss of X from MoX2, in the gas", "Ions by the loss of Cp from MoCp2Hₙ, in the gas", "Ions by the loss of Cp from MoCp2Meₙ, in the gas", "Ions by the loss of Cp from MoCp2Fₙ, in the gas", "Ions by the loss of Cp from MoCp2Clₙ, in the gas", "Ions by the loss of Cp from MoCp2Brₙ, in the gas", "Ions by the loss of Cp from MoCp2(NH2)ₙ, in the gas", "Ions by the loss of Cp from MoCp2(OH)ₙ, in the gas", "Ions by the loss of Cp from MoCp2(OMe)ₙ, in the gas"], "method": {"program": "PySCF 2.15.1, with density fitting. Our own code converges most of its orbitals, by direct minimisation, moves the atoms, and does some of its sums in a faster order.", "structures": "Relaxed in ωB97X-D3(BJ) and def2-TZVP (def2-SVP on C and H past 12 atoms), with core potentials beyond Kr, and with diffuse s and p functions for an anion. Differences of its forces gave the harmonic vibrations. Hirshfeld's charges and spins rest on spherical, spin-restricted Hartree–Fock atoms in their ground configurations, with fractional fillings.", "search": "A neutral's shapes, conformers and spins were searched with the learned potential OrbMol-v2, and then with DFT. Each ion was relaxed in its likely spins, first in def2-SVP, from the neutral's structure, from forms that the potential proposed and, with up to 8 atoms, from stretched and bent ones. It's the lowest form that any start reached, even if its bonds changed. Other isomers weren't searched for, and may lie lower.", "energies": "Differences of single points on those structures, with all electrons and scalar relativity (X2C), in x2c-TZVPPall with diffuse s, p and d functions (on H, x2c-TZVPall with a diffuse s). Each electronic state is the lowest found in ωB97X-D3(BJ), and the other methods start from it. Open shells are unrestricted, and so is a singlet where that was found to lower it. The main method is ωB97M-V, whose VV10 term is added after convergence, and B2GP-PLYP is a double hybrid. Each species has the spin that is lowest in ωB97M-V, unless all three other functionals put another lower. PBE0, and r²SCAN more so, tend to spread a hole or an extra electron too widely, which makes such ions too stable. An anion counts only if it holds its electron, in ωB97M-V and at its own structure, since the energy of one that doesn't depends on the basis.", "shared_terms": "Every method's value includes the same spin–orbit shift, from two-component X2C with Boettger's screening, in a split-valence basis, with 30% exact and 70% non-collinear Slater exchange, whose spin part is scaled where a transition metal's spin would otherwise change. In tests that scaling itself lowered a state by up to 0.14 eV (2% of an ionisation energy), and which states had it isn't recorded. The shift can also miss much of a degenerate level's lowering, which matters most in small radicals of heavy metals. Adiabatic values and thresholds are for 0 K, with the same unscaled zero-point energies. Vertical ones have none. An affinity is positive where the anion lies below the neutral.", "neutrals_whose_search_was_refined_in_PBE0-D3(BJ)_in_dft": ["MoCp2", "Cp"]}, "checks_against_measurements": ["On 24 measured vertical ionisation energies of transition metals' compounds (d⁰ and d¹⁰ halides and oxides, metallocenes and two carbonyls), ωB97M-V is off by a mean of 0.22 eV (2.3%), which passes the limit of 5% that was set beforehand, as do its trends. Its mean signed error is -0.7%, and its largest is 0.64 eV. Its differences between related molecules are 32% off, and 27 of the 30 that are clearly not zero have the right sign. The other methods' mean errors are PBE0-D3(BJ) 3.5% on 24, r²SCAN-D4 4.2% on 24, B2GP-PLYP-D3(BJ) 4.2% on 24, CCSD(T) 1.6% on 16.", "On 23 measured adiabatic ionisation energies of transition metals' compounds (small oxides, carbonyls, Cp compounds and three monofluorides), ωB97M-V is off by a mean of 0.22 eV (2.9%), which passes the limit of 5% that was set beforehand, as do its trends. Its mean signed error is -1.8%, and its largest is 0.68 eV. Its differences between related molecules are 16% off, and 37 of the 38 that are clearly not zero have the right sign. The other methods' mean errors are PBE0-D3(BJ) 2.4% on 23, r²SCAN-D4 2.7% on 23, B2GP-PLYP-D3(BJ) 7.1% on 23, CCSD(T) 1.7% on 14.", "On 36 measured adiabatic electron affinities of transition metals' compounds (mostly oxides and carbonyls, with only two halides), ωB97M-V is off by a mean of 0.20 eV (9.8%), which passes the limit of 12% that was set beforehand, as do its trends. Its mean signed error is -5.6%, and its largest is 0.82 eV. Its differences between related molecules are 32% off, and 71 of the 72 that are clearly not zero have the right sign. The other methods' mean errors are PBE0-D3(BJ) 9.5% on 36, r²SCAN-D4 10.7% on 36, B2GP-PLYP-D3(BJ) 18.5% on 36, CCSD(T) 4.9% on 30.", "On 14 measured vertical detachment energies (two thirds of them of metal halides' closed-shell anions), ωB97M-V is off by a mean of 0.13 eV (2.7%), but that is too few to judge. It gave no value for 1 more. Its mean signed error is -2.0%, and its largest is 0.22 eV. Its differences between related molecules are 17% off, and 5 of the 5 that are clearly not zero have the right sign. The other methods' mean errors are PBE0-D3(BJ) 11.1% on 14, r²SCAN-D4 15.0% on 14, B2GP-PLYP-D3(BJ) 5.4% on 14, CCSD(T) 1.2% on 14.", "On 16 measured thresholds of dissociative ionisation (of halomethanes, three hydrides and three carbonyls), ωB97M-V is off by a mean of 0.25 eV (2.1%), which passes the limit of 3% that was set beforehand, as do its trends. It had no case like this one, so this counts as unchecked.", "Vertical affinities and the other thresholds have no check of their own."], "check_of_the_search": "120 of these molecules, of up to 25 atoms, were drawn at random and calculated again from other starts, with twice the search. Of 63 main-group ones, 59 kept their ionisation energies and adiabatic affinity within 0.05 eV (about 0.5% of an ionisation energy), and in 1 a value changed by over 0.2 eV or only one search found the ion. Of 57 with a transition metal, 54 kept their ionisation energies and adiabatic affinity within 0.05 eV (about 0.5% of an ionisation energy), and in none a value changed by over 0.2 eV or only one search found the ion.", "check_in_a_second_code": "Psi4 1.11 repeated ωB97M-V's single points for 56 small molecules drawn at random, from its own first guess and with no search for the electronic state. Of 99 adiabatic ionisation energies and affinities, 88 agree within 0.02 eV (about 0.2% of an ionisation energy, or 1% of an affinity), and 9 differ by over 0.1 eV. In 8 of those Psi4's total energies are the higher, as they would be if it stopped in a higher state. The median difference is 0.3 meV. ", "doubts": ["Some of these results are doubtful; see the notes after them."], "ionisation": {"vertical_ionisation_energy": {"eV": {"ωB97M-V": 5.93, "PBE0-D3(BJ)": 5.87, "r²SCAN-D4": 5.92, "B2GP-PLYP-D3(BJ)": 5.98}, "agreement": "They agree on its sign, and span 0.11 eV (2% of ωB97M-V's).", "of_which_eV": {"spin–orbit": 0.0}}, "adiabatic_ionisation_energy": {"eV": {"ωB97M-V": 5.86, "PBE0-D3(BJ)": 5.81, "r²SCAN-D4": 5.84, "B2GP-PLYP-D3(BJ)": 5.9}, "agreement": "They agree on its sign, and span 0.09 eV (2% of ωB97M-V's).", "of_which_eV": {"zero-point": 0.07, "spin–orbit": 0.0}}, "the_ion's_relaxation_from_the_neutral's_structure_in_ωB97M-V_eV": -0.14, "the_orbital_that_is_emptied_in_ωB97M-V": {"percent_on": {"Mo 4d": 81, "C 2p": 18}, "rms_radius_Å": 1.6, "without_that_electron_it_is_a": "quartet"}}, "attachment": {"vertical_electron_affinity": {"eV": {"ωB97M-V": 0.28, "PBE0-D3(BJ)": 0.25, "r²SCAN-D4": 0.27, "B2GP-PLYP-D3(BJ)": 0.42}, "agreement": "They agree on its sign, and span 0.17 eV (61% of ωB97M-V's).", "of_which_eV": {"spin–orbit": 0.0}}, "adiabatic_electron_affinity": {"eV": {"ωB97M-V": 0.45, "PBE0-D3(BJ)": 0.49, "r²SCAN-D4": 0.5, "B2GP-PLYP-D3(BJ)": 0.76}, "agreement": "They agree on its sign, and span 0.31 eV (69% of ωB97M-V's).", "of_which_eV": {"zero-point": 0.1, "spin–orbit": 0.0}}, "anion's_vertical_detachment_energy": {"eV": {"ωB97M-V": 0.54, "PBE0-D3(BJ)": 0.56, "r²SCAN-D4": 0.58, "B2GP-PLYP-D3(BJ)": 0.83}, "agreement": "They agree on its sign, and span 0.29 eV (54% of ωB97M-V's).", "of_which_eV": {"spin–orbit": -0.01}}, "the_ion's_relaxation_from_the_neutral's_structure_in_ωB97M-V_eV": -0.07, "the_extra_electron's_orbital_in_the_relaxed_anion_in_ωB97M-V": {"percent_on": {"Mo 4d": 73, "C 2p": 26}, "rms_radius_Å": 1.7, "without_that_electron_it_is_a": "triplet"}}, "breaking": {"a_threshold_is": "The least energy that an electron has to bring, for two parts at rest in their lowest forms. An ion can appear later than that, since no barrier or rate of breaking is calculated, and attachment happens only at the molecule's resonances, which aren't calculated either. A negative threshold means that the step gives out energy. To break a bond into neutrals or an ion pair, an electron usually has to excite the molecule first, which can take several eV more than the energy given. Only the breaks that are listed were calculated, and another, such as one within a ligand or the loss of H2 or HX, may need less.", "breaks": [{"parts": [{"species": "MoCp", "name": "(cyclopentadienyl)molybdenum", "spins": {"MoCp": "sextet", "MoCp⁺": "triplet", "MoCp⁻": "septet"}, "in_ωB97M-V_eV": {"adiabatic ionisation energy": 5.75, "adiabatic electron affinity": 0.94}}, {"species": "Cp", "name": "cyclopentadienyl radical", "spins": {"Cp": "doublet", "Cp⁺": "triplet", "Cp⁻": "singlet"}, "in_ωB97M-V_eV": {"adiabatic ionisation energy": 8.32, "adiabatic electron affinity": 1.78}}], "thresholds": [{"bond dissociation energy at 0 K": "MoCp2 → MoCp + Cp", "eV": {"ωB97M-V": 5.43, "PBE0-D3(BJ)": 5.31, "r²SCAN-D4": 5.13, "B2GP-PLYP-D3(BJ)": 5.7}, "agreement": "They agree on its sign, and span 0.57 eV (10% of ωB97M-V's).", "of_which_eV": {"zero-point": -0.2, "spin–orbit": -0.01}}, {"dissociative ionisation": "e⁻ + MoCp2 → MoCp⁺ + Cp + 2 e⁻", "eV": {"ωB97M-V": 11.18, "PBE0-D3(BJ)": 11.1, "r²SCAN-D4": 11.06, "B2GP-PLYP-D3(BJ)": 11.33}, "agreement": "They agree on its sign, and span 0.27 eV (2% of ωB97M-V's).", "of_which_eV": {"zero-point": -0.17, "spin–orbit": -0.01}, "dissociation_energy_of_MoCp2⁺_into_these_in_ωB97M-V_eV": 5.32}, {"dissociative ionisation": "e⁻ + MoCp2 → MoCp + Cp⁺ + 2 e⁻", "eV": {"ωB97M-V": 13.75, "PBE0-D3(BJ)": 13.56, "r²SCAN-D4": 13.33, "B2GP-PLYP-D3(BJ)": 13.88}, "agreement": "They agree on its sign, and span 0.55 eV (4% of ωB97M-V's).", "of_which_eV": {"zero-point": -0.12, "spin–orbit": -0.01}, "dissociation_energy_of_MoCp2⁺_into_these_in_ωB97M-V_eV": 7.89}, {"dissociative attachment": "e⁻ + MoCp2 → MoCp⁻ + Cp", "eV": {"ωB97M-V": 4.49, "PBE0-D3(BJ)": 4.34, "r²SCAN-D4": 4.07, "B2GP-PLYP-D3(BJ)": 4.75}, "agreement": "They agree on its sign, and span 0.68 eV (15% of ωB97M-V's).", "of_which_eV": {"zero-point": -0.21, "spin–orbit": 0.0}, "dissociation_energy_of_MoCp2⁻_into_these_in_ωB97M-V_eV": 4.94}, {"dissociative attachment": "e⁻ + MoCp2 → MoCp + Cp⁻", "eV": {"ωB97M-V": 3.65, "PBE0-D3(BJ)": 3.58, "r²SCAN-D4": 3.45, "B2GP-PLYP-D3(BJ)": 3.86}, "agreement": "They agree on its sign, and span 0.41 eV (11% of ωB97M-V's).", "of_which_eV": {"zero-point": -0.2, "spin–orbit": -0.01}, "dissociation_energy_of_MoCp2⁻_into_these_in_ωB97M-V_eV": 4.1}, {"ion pair": "e⁻ + MoCp2 → MoCp⁺ + Cp⁻ + e⁻", "eV": {"ωB97M-V": 9.4, "PBE0-D3(BJ)": 9.37, "r²SCAN-D4": 9.38, "B2GP-PLYP-D3(BJ)": 9.49}, "agreement": "They agree on its sign, and span 0.12 eV (1% of ωB97M-V's).", "of_which_eV": {"zero-point": -0.16, "spin–orbit": -0.01}}]}], "notes": ["In ωB97M-V the lowest dissociative ionisation here is e⁻ + MoCp2 → MoCp⁺ + Cp + 2 e⁻, at 11.18 eV. It's the lowest in the other methods too.", "In ωB97M-V the lowest dissociative attachment here is e⁻ + MoCp2 → MoCp + Cp⁻, at 3.65 eV. It's the lowest in the other methods too."]}, "structures": [{"species": "MoCp2", "spin": "triplet", "⟨S²⟩_in_ωB97M-V": 2.01, "spins_relaxed": ["singlet", "triplet"], "electronic_energies_of_other_low_spins_over_this_one_eV": {"singlet": {"ωB97M-V": 0.21, "PBE0-D3(BJ)": 0.23, "r²SCAN-D4": 0.25, "B2GP-PLYP-D3(BJ)": 0.22, "note": "This is a mixture of spins (⟨S²⟩ is 1.00 in ωB97M-V), so the pure singlet's gap may differ much. It's probably about twice as large."}}, "in_ωB97X-D3(BJ)": {"parts": [{"part": "Mo", "count": 1, "Hirshfeld_charge_e": 0.36, "Hirshfeld_spin": 1.66}, {"part": "Cp", "count": 2, "distances_Å": {"Mo–C": [2.252, 2.256, 2.3, 2.306, 2.335]}, "Hirshfeld_charge_e": -0.18, "Hirshfeld_spin": 0.17}], "angles_degrees": {"Cp–Mo–Cp": [180]}, "zero_point_energy_eV": 4.585, "atoms_Å": "Mo 0.000 0.000 0.000; C -0.806 -1.915 -0.870; C -1.269 -1.800 0.488; C -0.124 -1.870 1.345; C 1.030 -2.028 0.531; C 0.620 -2.053 -0.831; H -1.429 -1.955 -1.762; H -2.307 -1.733 0.811; H -0.132 -1.815 2.433; H 2.058 -2.089 0.888; H 1.279 -2.168 -1.691; C -1.024 2.026 -0.546; C -0.636 2.048 0.822; C 0.790 1.914 0.883; C 1.274 1.805 -0.468; C 0.143 1.874 -1.342; H -2.047 2.086 -0.920; H -1.308 2.161 1.673; H 1.400 1.954 1.785; H 2.317 1.740 -0.775; H 0.168 1.821 -2.430"}}, {"species": "MoCp2⁺", "spin": "quartet", "⟨S²⟩_in_ωB97M-V": 3.77, "spins_relaxed": ["doublet", "quartet"], "electronic_energies_of_other_low_spins_over_this_one_eV": {"doublet": {"ωB97M-V": 0.59, "PBE0-D3(BJ)": 0.57, "r²SCAN-D4": 0.49, "B2GP-PLYP-D3(BJ)": 0.54, "note": "This is a mixture of spins (⟨S²⟩ is 1.46 in ωB97M-V), so the pure doublet's gap may differ much."}}, "starts_relaxed": {"by the learned potential": 40, "by DFT": 4}, "in_ωB97X-D3(BJ)": {"parts": [{"part": "Mo", "count": 1, "Hirshfeld_charge_e": 0.61, "Hirshfeld_spin": 2.6}, {"part": "Cp", "count": 2, "distances_Å": {"Mo–C": [2.32, 2.321, 2.321, 2.321, 2.322]}, "Hirshfeld_charge_e": 0.2, "Hirshfeld_spin": 0.2}], "angles_degrees": {"Cp–Mo–Cp": [179]}, "zero_point_energy_eV": 4.651, "atoms_Å": "Mo 0.000 0.000 0.000; C 0.210 1.208 -1.971; C -0.995 1.622 -1.331; C -1.872 0.500 -1.278; C -1.210 -0.607 -1.885; C 0.077 -0.169 -2.313; H 1.077 1.838 -2.174; H -1.212 2.624 -0.959; H -2.879 0.492 -0.857; H -1.621 -1.610 -2.011; H 0.824 -0.778 -2.824; C 0.530 0.574 2.186; C -0.343 -0.551 2.229; C 0.319 -1.647 1.603; C 1.603 -1.199 1.174; C 1.733 0.174 1.534; H 0.320 1.565 2.591; H -1.339 -0.573 2.673; H -0.081 -2.655 1.484; H 2.358 -1.804 0.670; H 2.605 0.804 1.353"}}, {"species": "MoCp2⁻", "spin": "doublet", "⟨S²⟩_in_ωB97M-V": 0.76, "spins_relaxed": ["doublet", "quartet"], "starts_relaxed": {"by the learned potential": 28, "by DFT": 3}, "in_ωB97X-D3(BJ)": {"parts": [{"part": "Mo", "count": 1, "Hirshfeld_charge_e": 0.29, "Hirshfeld_spin": 0.84}, {"part": "Cp", "count": 2, "distances_Å": {"Mo–C": [2.249, 2.249, 2.249, 2.249, 2.25]}, "Hirshfeld_charge_e": -0.65, "Hirshfeld_spin": 0.08}], "angles_degrees": {"Cp–Mo–Cp": [180]}, "zero_point_energy_eV": 4.482, "atoms_Å": "Mo 0.000 0.000 0.000; C -1.089 -1.865 -0.627; C -1.117 -1.777 0.810; C 0.241 -1.830 1.286; C 1.109 -1.952 0.143; C 0.287 -1.974 -1.039; H -1.959 -1.891 -1.284; H -2.012 -1.723 1.432; H 0.555 -1.826 2.331; H 2.194 -2.054 0.171; H 0.640 -2.097 -2.064; C -0.862 1.894 -0.855; C -0.888 1.983 0.583; C 0.471 1.929 1.056; C 1.336 1.807 -0.088; C 0.512 1.785 -1.269; H -1.729 1.946 -1.515; H -1.778 2.113 1.200; H 0.791 2.011 2.096; H 2.426 1.781 -0.067; H 0.869 1.740 -2.299"}}], "notes_on_the_results": {"doubts": ["In PBE0-D3(BJ), MoCp2⁻ at the neutral's structure slid away from the electronic state that it started in."]}, "run_times": ["ωB97X-D3(BJ) relaxations of a neutral species, with its vibrations, and its single points in four functionals and with spin–orbit coupling, and its ions at that structure, its Hartree–Fock orbitals and its dipole in small fields, in PySCF (21 atoms): 2,589 s on 16 vCPUs (AMD EPYC).", "search over the ions' shapes, conformers and spins, with the learned potential OrbMol-v2, 3 runs (10 to 21 atoms): 28 to 130 s each on 4 vCPUs (AMD EPYC, Intel Xeon).", "ωB97X-D3(BJ) relaxations of a cation, with its vibrations, and its single points in four functionals and with spin–orbit coupling, in PySCF (21 atoms): 1,775 s on 16 vCPUs (AMD EPYC).", "ωB97X-D3(BJ) relaxations of an anion, with its vibrations, and its single points in four functionals and with spin–orbit coupling, in PySCF (21 atoms): 2,529 s on 16 vCPUs (AMD EPYC).", "search over shapes, conformers and spins, with the learned potential OrbMol-v2 (11 atoms): 68 s on 4 vCPUs (AMD EPYC).", "ωB97X-D3(BJ) relaxations of a neutral species, with its vibrations, and its single points in four functionals and with spin–orbit coupling, and its ions at that structure, its Hartree–Fock orbitals and its dipole in small fields, in PySCF (11 atoms): 1,781 s on 8 vCPUs (AMD EPYC).", "ωB97X-D3(BJ) relaxations of a cation, with its vibrations, and its single points in four functionals and with spin–orbit coupling, in PySCF (11 atoms): 1,416 s on 8 vCPUs (AMD EPYC).", "ωB97X-D3(BJ) relaxations of an anion, with its vibrations, and its single points in four functionals and with spin–orbit coupling, in PySCF (11 atoms): 2,725 s on 8 vCPUs (AMD EPYC).", "ωB97X-D3(BJ) relaxations of a neutral species, with its vibrations, and its single points in four functionals and with spin–orbit coupling, and its ions at that structure, its Hartree–Fock orbitals and its dipole in small fields, in PySCF (10 atoms): 519 s on 4 vCPUs (AMD EPYC).", "ωB97X-D3(BJ) relaxations of a cation, with its vibrations, and its single points in four functionals and with spin–orbit coupling, in PySCF (10 atoms): 537 s on 4 vCPUs (AMD EPYC).", "ωB97X-D3(BJ) relaxations of an anion, with its vibrations, and its single points in four functionals and with spin–orbit coupling, in PySCF (10 atoms): 441 s on 4 vCPUs (AMD EPYC)."]}